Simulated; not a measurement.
{"formula": "Y2PdAu8", "space_group": "Immm", "property": "relaxed structure and formation energy", "method": {"name": "r²SCAN", "program": "dft", "known_error": "On alloys and other crystals with few anions or none in our tests, it missed measured formation enthalpies by 0.05 eV per atom and volumes by 1.5% on average. Its competing phases and elements may have used any of our builds. Put on one zero, their energies agreed within 0.13 meV per atom in nine of ten, but about one magnetic run in fifty ended in another state."}, "notes": ["The values with spin–orbit coupling rest on a further run, with no atom moved. All the others leave it out.", "The hull is built from a list of measured and predicted phases of these elements, in the same method. Most of those were relaxed by a learned potential and then loosely by DFT, which in a few left the potential's cell as it was.", "In our tests the cohesive energies of 22 transition metals missed by 0.4 eV per atom on average, and a compound carries its elements' errors in proportion.", "The states at the Fermi level are averaged over about 0.1 eV.", "A label such as Au1 counts that element's sites, in the structure's order.", "The formation energy is relative to hcp Y (ferromagnetic in r²SCAN, unlike the real metal; the moments lower that metal by about 40 meV per Y atom), fcc Pd (ferromagnetic in r²SCAN, unlike the real metal; the moments lower that metal by about 10 meV per Pd atom) and fcc Au.", "Our list of phases has no other structure of this formula, so none was compared."], "structure": {"cell": {"a": 4.902, "b": 6.799, "c": 12.936}, "sites": [["Y", "4i", 0, 0, 0.294], ["Pd", "2a", 0, 0, 0], ["Au", "4h", 0, 0.2179, 0.5], ["Au", "4j", 0.5, 0, 0.1626], ["Au", "8l", 0, 0.2968, 0.1284]], "relaxed_in": "r²SCAN", "before_relaxation": {"source": "a calculated one from the Alexandria database", "space_group": "C2/m", "cell": {"a": 14.757, "b": 4.91, "c": 6.848, "beta": 116.94}, "sites": [["Y", "4i", 0.2949, 0, 0.3015], ["Pd", "2a", 0, 0, 0], ["Au", "4i", 0.1264, 0, 0.4235], ["Au", "4i", 0.1327, 0, 0.8395], ["Au", "4i", 0.3374, 0, 0.8383], ["Au", "4i", 0.4989, 0, 0.2811]]}}, "values": {"formation_energy_eV_per_atom": -0.508, "energy_above_hull_meV_per_atom": 87, "cohesive_energy_eV_per_atom": 4.12, "band_gap_eV": 0.0, "states_at_fermi_level_per_eV_per_atom": 0.38, "unenhanced_sommerfeld_coefficient_mJ_per_K2_per_mol_of_atoms": 0.91, "density_g_per_cm3": 14.33, "volume_Å3_per_atom": 19.6, "magnetic_order": "none", "formation_energy_with_spin_orbit_eV_per_atom": -0.507, "band_gap_with_spin_orbit_eV": 0.0, "states_at_fermi_level_with_spin_orbit_per_eV_per_atom": 0.39, "dimensions_of_bonding": 3, "is_polar": false, "nearest_neighbours_Å": {"Pd–Au": 2.61, "Au–Au": 2.76, "Y–Au": 2.94}, "neighbours": {"Y": "12 Au (10 at 2.94 to 3.05 and 2 at 3.45 Å)", "Pd": "12 Au (4 at 2.61, 4 at 3.11 and 4 at 3.23 Å) [distorted cuboctahedron]", "Au1": "7 Au (2 at 2.85 and 5 at 2.96 Å), 2 Y at 3.05 Å and 2 Pd at 3.11 Å", "Au2": "8 Au (2 at 2.85, 2 at 3.04 and 4 at 3.21 Å), 4 Y (2 at 2.98 and 2 at 3.45 Å) and 2 Pd at 3.23 Å", "Au3": "1 Pd at 2.61 Å, 7 Au at 2.76 to 3.32 Å and 3 Y (1 at 2.94 and 2 at 2.99 Å)"}, "shortest_distances_of_other_pairs_Å": {"Y–Pd": 3.8}, "lowest_mixture_of_other_formulas": [{"formula": "YAu4", "space_group": "I4/m", "share_of_atoms": 0.568, "formation_energy_eV_per_atom": -0.62, "structure_is_by_analogy": true}, {"formula": "YPd2Au3", "space_group": "Imm2", "share_of_atoms": 0.273, "formation_energy_eV_per_atom": -0.63, "structure_is_by_analogy": true}, {"formula": "YAu6", "space_group": "P4_2/ncm", "share_of_atoms": 0.159, "formation_energy_eV_per_atom": -0.448, "structure_is_by_analogy": true}], "energy_above_that_mixture_meV_per_atom": 87}, "notes_on_the_results": {"notes": ["DFT reaches this structure both by itself and after a learned potential has taken the relaxation's first steps. No distortion of lower symmetry was looked for, except any that an order of spins or orbitals brings, so the crystal may be unstable against one.", "The crystal's relaxation began in space group C2/m with 11 atoms in the primitive cell, and ended within 0.03 Å of the higher symmetry of space group Immm.", "No lower state came from starting with parallel or opposed spins."]}, "run_times": {"relaxation_and_ground_state": ["The learned potential PET-MAD, first guess at the structure, which DFT may not use (11 atoms): 12 s on 4 vCPUs (AMD EPYC).", "r²SCAN single point, 7 runs (11 atoms): from 23 s (147 k-points, light settings) to 33 s (160 k-points, light settings) on 4 vCPUs (Intel Xeon), summing to 3.4 min.", "r²SCAN single point, 7 runs (spin-polarised, light settings): from 6 s (11 atoms, 147 k-points) to 1.9 min (22 atoms, 120 k-points) on 16 vCPUs, summing to 4.4 min.", "r²SCAN relaxation, 4 runs (11 atoms): from 11 s (64 k-points, 5 steps) to 45 s (400 k-points, 5 steps) on 16 vCPUs (Intel Xeon), summing to 1.9 min.", "r²SCAN single point with band energies (11 atoms, 243 k-points, bands at 282 k-points): 22 s on 16 vCPUs (Intel Xeon).", "r²SCAN single point with density of states (11 atoms, 100 k-points, 800-point k-mesh for the density of states): 15 s on 16 vCPUs (Intel Xeon).", "r²SCAN+SOC single point with density of states (11 atoms, 100 k-points, 800-point k-mesh for the density of states): 75 s on 16 vCPUs (Intel Xeon).", "Together these used 2.4 vCPU-hours."]}}